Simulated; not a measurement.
{"formula": "Ni4Zn3Ga2", "space_group": "C2/m", "property": "optical response and colour of a metal", "method": {"name": "r²SCAN", "program": "dft", "known_error": "In our tests on 21 metals, its reflectance near 633 nm missed the measured one by 4 percentage points in the median, but by 19 to 28 in copper, TiN and AuAl₂, and in an earlier test by 38 in VN."}, "notes": ["The spectrum is that of independent particles, without local fields or spin–orbit coupling. The free electrons' damping isn't calculated, but taken as 0.1 eV. The transitions between bands are smeared by 0.1 eV, and their lifetimes, which would smooth peaks and dips, are left out.", "A reflectance is a flat surface's at normal incidence, and the colour is that of its mirror reflection in daylight. They and ε are means over polarisations. The film is free-standing and has that mean ε, and the sunlight is AM1.5G. The sphere is far smaller than the wavelength, and a value for a range is a mean over photon energy.", "The lowest plasmon is taken as the first energy at which ε₁ rises through zero with an ε₂ under 2, or under 5 if that zero is sharp. The strongest peak of energy loss can lie far higher. Over 8 eV ε₁ often grazes zero, so the plasmon can be many eV wide, and another zero could have counted. Its energy hasn't been tested against measurement."], "values": {"unscreened_plasma_energy_of_free_electrons_eV": 6.06, "least_unscreened_plasma_energy_over_polarisations_eV": 4.81, "polarisation_of_plasmon_and_onset": "in the direction in which the crystal conducts best", "lowest_plasmon_eV": 15.31, "interband_onset_eV": null, "reflectance_percent": {"450 nm": 41, "550 nm": 47, "633 nm": 53, "650 nm": 55}, "permittivity_at_633_nm": {"ε1": -4.0, "ε2": 12}, "interband_ε2": {"0.5 eV": 50, "0.75 eV": 35, "1 eV": 18, "1.25 eV": 19, "1.5 eV": 15, "2 eV": 11, "3 eV": 10, "5 eV": 9.9}, "plasmonic_quality_−ε1/ε2_at_633_nm": 0.33, "colour_CIELAB": {"L*": 75, "a*": 3, "b*": 7, "C*": 8}, "sunlight_absorbed_by_an_opaque_piece_percent": 39, "daylight_through_a_10_nm_film_percent": 37, "width_of_hyperbolic_range_eV": 0.0, "absorption_of_a_small_sphere_in_water_um2_per_um3": {"400 to 700 nm": 21, "700 to 1350 nm": 6.1}, "mean_interband_ε2_from_800_to_2500_nm": 25}, "structure": {"cell": {"a": 7.517, "b": 3.786, "c": 7.696, "beta": 99.65}, "sites": [["Ni", "4i", 0.006, 0, 0.3248], ["Ni", "4i", 0.3303, 0, 0.1124], ["Zn", "2a", 0, 0, 0], ["Zn", "4i", 0.3394, 0, 0.4409], ["Ga", "4i", 0.331, 0, 0.7876]], "relaxed_in": "r²SCAN", "starting_structure": "a calculated one from the Alexandria database"}, "ground_state": {"method": "r²SCAN", "program": "dft", "energy_above_hull_meV_per_atom": 44, "magnetic_order": "none"}, "notes_on_the_results": {"notes": ["The free electrons' plasma energy is 6.06 eV (7.3 at 13° from a, 5.8 along b and 4.8 at 23° from c). The plasmon is given for light polarised in the direction in which the crystal conducts best. That polarisation's ε₁ first rises through zero at 2.65 eV, but with an ε₂ of 11 that is too damped to count as a plasmon. The lowest zero that is sharp, or has little loss, is the plasmon at 15.31 eV.", "Up to 8 eV, the mean ε₂ of the transitions between bands has a local peak of 16 at 4.0 eV. For light polarised in the direction in which the crystal conducts best, the ε₂ of the transitions between bands is already over 1 at 0.3 eV, the lowest energy that is looked at, so no onset is given. A clear window, in which it stays under 1 just above the plasmon, is looked for only where the plasmon lies under 5 eV.", "At 633 nm, by axis, ε is −7.6 + 12i at 19° from a, −3.4 + 13i along b and −1.0 + 12i at 28° from c. Depending on the polarisation, the reflectance runs from 47 to 61%, a contrast of 14 points.", "Between 0.5 and 5 eV, a small sphere of it in water absorbs with its most prominent peak at 3.16 eV, where its cross-section for each volume is 26 μm² per μm³ and ε is −0.30 + 11i for the polarisation that absorbs most. By 5 eV that cross-section has risen further, to 49. The sphere's plasmon needs ε₁ near −3.5 and a small ε₂.", "From 2.04 eV to 3.22 eV, ε₁ is negative for one polarisation and positive for another, and that is the widest of several such stretches. But to count as hyperbolic it has to be larger in size than ε₂ in both, and no such range is 0.05 eV wide. Within that stretch it comes nearest at 2.48 eV, where ε is −1.6 + 11i at 19° from a and 1.7 + 11i at 28° from c."]}, "run_times": {"this_property": ["r²SCAN single point with independent-particle optics (9 atoms, 576 k-points, 288-point k-mesh for the optics, 125 bands, k·p interpolation between the k-points): 2.6 min on 4 vCPUs (AMD EPYC)."]}}